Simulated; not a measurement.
{"formula": "Ni6Rh5Cu", "space_group": "Cmmm", "property": "relaxed structure and formation energy", "method": {"name": "r²SCAN", "program": "dft", "known_error": "On magnetic metals in our tests, it missed measured formation enthalpies by 0.08 eV per atom and volumes by 2% on average. Its competing phases and elements may have used any of our builds. Put on one zero, their energies agreed within 0.13 meV per atom in nine of ten, but about one magnetic run in fifty ended in another state."}, "notes": ["A learned potential took the relaxation's first steps, and DFT finished it. No distortion of lower symmetry was looked for, except any that an order of spins or orbitals brings, so the crystal may be unstable against one.", "The hull is built from a list of measured and predicted phases of these elements, in the same method. Most of those were relaxed by a learned potential and then loosely by DFT, which in a few left the potential's cell as it was.", "In our tests the cohesive energies of 22 transition metals missed by 0.4 eV per atom on average, and a compound carries its elements' errors in proportion.", "The states at the Fermi level are averaged over about 0.1 eV.", "A label such as Ni1 counts that element's sites, in the structure's order.", "The formation energy is relative to ferromagnetic fcc Ni, fcc Rh and fcc Cu.", "Our list of phases has no other structure of this formula, so none was compared.", "The calculation leaves out spin–orbit coupling, which is strong on Rh, and can change or remove the moments, and with them the order and any gap.", "r²SCAN can give a metal moments that are too large, or that the real one lacks, and can choose the wrong order."], "values": {"formation_energy_eV_per_atom": 0.032, "energy_above_hull_meV_per_atom": 33, "cohesive_energy_eV_per_atom": 4.89, "band_gap_eV": 0.0, "states_at_fermi_level_per_eV_per_atom": 0.79, "unenhanced_sommerfeld_coefficient_mJ_per_K2_per_mol_of_atoms": 1.87, "density_g_per_cm3": 10.53, "volume_Å3_per_atom": 12.22, "magnetic_order": "ferromagnetic", "kind_of_order_is_decided_in_this_method": true, "net_moment_μB_per_formula_unit": 9.94, "dimensions_of_bonding": 3, "is_polar": false, "nearest_neighbours_Å": {"Ni–Cu": 2.56, "Ni–Rh": 2.56}, "neighbours": {"Ni1": "6 Rh (2 at 2.56 and 4 at 2.59 Å), 2 Cu at 2.57 Å and 4 Ni at 2.59 Å [cuboctahedron]", "Ni2": "1 Cu at 2.56 Å, 7 Rh (2 at 2.57, 3 at 2.58 and 2 at 2.59 Å) and 4 Ni (2 at 2.59 and 2 at 2.62 Å) [cuboctahedron]", "Rh1": "8 Ni (4 at 2.58 and 4 at 2.59 Å) and 4 Rh at 2.61 Å [cuboctahedron]", "Rh2": "8 Ni (4 at 2.58 and 4 at 2.59 Å) and 4 Rh (2 at 2.59 and 2 at 2.61 Å) [cuboctahedron]", "Rh3": "8 Ni (2 at 2.56, 4 at 2.57 and 2 at 2.59 Å), 2 Cu at 2.59 Å and 2 Rh at 2.62 Å [cuboctahedron]", "Cu": "8 Ni (4 at 2.56 and 4 at 2.57 Å) and 4 Rh at 2.59 Å [cuboctahedron]"}, "shortest_distances_of_other_pairs_Å": {"Cu–Cu": 3.68}, "lowest_mixture_of_other_formulas": [{"formula": "Ni4Rh", "space_group": "I4/m", "share_of_atoms": 0.625, "formation_energy_eV_per_atom": -0.002, "structure_is_from": "Alexandria"}, {"formula": "Rh", "share_of_atoms": 0.292}, {"formula": "Cu", "share_of_atoms": 0.083}], "energy_above_that_mixture_meV_per_atom": 33}, "structure": {"cell": {"a": 3.678, "b": 11.042, "c": 7.222}, "sites": [["Ni", "4k", 0, 0, 0.2521], ["Ni", "8n", 0, 0.3344, 0.2513], ["Rh", "2b", 0.5, 0, 0], ["Rh", "4i", 0, 0.1673, 0], ["Rh", "4j", 0, 0.1655, 0.5], ["Cu", "2c", 0.5, 0, 0.5]], "relaxed_in": "r²SCAN", "before_relaxation": {"source": "a calculated one from the Alexandria database", "space_group": "Cmmm", "cell": {"a": 3.719, "b": 11.173, "c": 7.267}, "sites": [["Ni", "4k", 0, 0, 0.2515], ["Ni", "8n", 0, 0.3349, 0.2514], ["Rh", "2b", 0.5, 0, 0], ["Rh", "4i", 0, 0.1672, 0], ["Rh", "4j", 0, 0.166, 0.5], ["Cu", "2c", 0.5, 0, 0.5]]}}, "run_times": {"relaxation_and_ground_state": ["The learned potential PET-OMat, first guess at the structure, which DFT may not use (12 atoms): 10 s on 4 vCPUs (AMD EPYC).", "r²SCAN single point, 19 runs (12 atoms): from 24 s (288 k-points, light settings) to 2.2 min (288 k-points, spin-polarised, light settings) on 4 vCPUs (Intel Xeon), summing to 19 min.", "r²SCAN single point, 16 runs (spin-polarised): from 15 s (24 atoms, 144 k-points, light settings) to 90 s (24 atoms, 300 k-points) on 16 vCPUs, summing to 12 min.", "r²SCAN relaxation, 4 runs (spin-polarised): from 24 s (12 atoms, 300 k-points, 5 steps) to 95 s (24 atoms, 144 k-points, 5 steps) on 16 vCPUs, summing to 3.2 min.", "r²SCAN single point, 2 runs (24 atoms, 144 k-points, spin-polarised, light settings): 4.0 to 4.2 min each on 16 vCPUs (Intel Xeon).", "r²SCAN single point (24 atoms, 144 k-points, spin-polarised, light settings): 14 min on 32 vCPUs (Intel Xeon).", "r²SCAN single point with band energies (12 atoms, 600 k-points, bands at 264 k-points, spin-polarised): 56 s on 16 vCPUs (Intel Xeon).", "Together these used 15 vCPU-hours."]}}